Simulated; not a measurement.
{"formula": "ErHg", "space_group": "Pm-3m", "property": "optical response and colour of a metal", "method": {"name": "r²SCAN", "program": "our DFT code", "known_error": "In our tests on 21 metals, its reflectance near 633 nm missed the measured one by 4 percentage points in the median, but by 19 to 28 in copper, TiN and AuAl₂, and in an earlier test by 38 in VN."}, "notes": ["The spectrum is that of independent particles, without local fields or spin–orbit coupling. The free electrons' damping isn't calculated, but taken as 0.1 eV. The transitions between bands are smeared by 0.1 eV, and their lifetimes, which would smooth peaks and dips, are left out.", "A reflectance is a flat surface's at normal incidence, and the colour is that of its mirror reflection in daylight. They and ε are means over polarisations. The film is free-standing and has that mean ε, and the sunlight is AM1.5G. The sphere is far smaller than the wavelength, and a value for a range is a mean over photon energy. The dip is the lowest clear local minimum from 390 to 750 nm, and its place is only rough.", "The 4f electrons of Er are held in the core, so every transition from or to them is missing.", "The lowest plasmon is taken as the first energy at which ε₁ rises through zero with an ε₂ under 2, or under 5 if that zero is sharp. The strongest peak of energy loss can lie far higher.", "The remaining notes are on the crystal's structure and ground state.", "Er is calculated as trivalent, with its 4f electrons held in the core, so their moment and levels are left out. Its PAW file is pslibrary's, regenerated with an added f projector that was set by agreement with VASP.", "The ground state's values with spin–orbit coupling are our DFT code's without it, plus the changes that VASP finds in r²SCAN, since our DFT code can't add it with our PAW files that hold 4f electrons in the core."], "values": {"unscreened_plasma_energy_of_free_electrons_eV": 5.08, "lowest_plasmon_eV": 7.46, "interband_onset_eV": null, "reflectance_percent": {"450 nm": 53, "550 nm": 49, "633 nm": 49, "650 nm": 49}, "permittivity_at_633_nm": {"ε1": 1.4, "ε2": 16}, "dip_in_reflectance": {"wavelength_nm": 620, "reflectance_percent": 49}, "interband_ε2": {"0.5 eV": 21, "0.75 eV": 14, "1 eV": 12, "1.25 eV": 15, "1.5 eV": 19, "2 eV": 16, "3 eV": 13, "5 eV": 4.7}, "colour_CIELAB": {"L*": 76, "a*": 1, "b*": -3, "C*": 4}, "sunlight_absorbed_by_an_opaque_piece_percent": 44, "daylight_through_a_10_nm_film_percent": 27, "absorption_of_a_small_sphere_in_water_um2_per_um3": {"400 to 700 nm": 16, "700 to 1350 nm": 7.7}, "mean_interband_ε2_from_800_to_2500_nm": 15}, "structure": {"cell": {"a": 3.655}, "sites": [["Er", "1a", 0, 0, 0], ["Hg", "1b", 0.5, 0.5, 0.5]], "relaxed_in": "r²SCAN", "starting_structure": "a measured one from the Crystallography Open Database"}, "ground_state": {"method": "r²SCAN", "program": "our DFT code", "energy_above_hull_meV_per_atom": 0, "magnetic_order_without_4f_moments": "none"}, "notes_on_the_results": {"notes": ["The mean ε₁ first rises through zero at 1.26 eV, but with an ε₂ of 17 that is too damped to count as a plasmon. The lowest zero that is sharp, or has little loss, is the plasmon at 7.46 eV.", "Up to 8 eV, the mean ε₂ of the transitions between bands has local peaks of 20 at 1.6 eV and 6.5 at 6.2 eV. It is already over 1 at 0.3 eV, the lowest energy that is looked at, so no onset is given. A clear window, in which it stays under 1 just above the plasmon, is looked for only where the plasmon lies under 5 eV.", "Between 0.5 and 5 eV, a small sphere of it in water absorbs with its most prominent peak at 4.60 eV, where its cross-section for each volume is 102 μm² per μm³ and ε is −2.0 + 4.3i. The sphere's plasmon needs ε₁ near −3.5 and a small ε₂."]}, "run_times": {"this_property": ["Our DFT code, r²SCAN single point with independent-particle optics (2 atoms, 1,372 k-points, 20 empty bands): 12 s on 4 vCPUs (AMD EPYC)."]}}